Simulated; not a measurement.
{"formula": "Ir5In2B4", "space_group": "Cm", "property": "Mössbauer parameters", "of": {"nucleus": "193Ir"}, "method": {"name": "r²SCAN", "program": "dft", "known_error": "These runs use's own PAW data, which differ from the ground state's."}, "notes": ["Spin–orbit coupling is left out, which can move the gradients at and beside Ir and In. In our tests it moved some heavy elements' by next to nothing, and Bi's in Bi₂Se₃ by over half.", "Where the asymmetry is near 1, the signs and Vzz's axis say little.", "The line was fitted to shifts from −2.26 to +0.26 mm/s, so one outside that range may be further off."], "structure": {"cell": {"a": 5.492, "b": 9.516, "c": 6.191, "beta": 114.51}, "sites": [["Ir", "2a", 0, 0, 0], ["Ir", "4b", 0.0905, 0.2603, 0.4911], ["Ir", "4b", 0.3437, 0.2185, 0.985], ["In", "2a", 0.4452, 0, 0.7207], ["In", "2a", 0.7027, 0, 0.2639], ["B", "4b", 0.2025, 0.1548, 0.2544], ["B", "4b", 0.4483, 0.3476, 0.7312]], "relaxed_in": "r²SCAN", "starting_structure": "a calculated one from the Alexandria database"}, "values": {"sites": {"Ir1": {"isomer_shift_mm_per_s": 0.3, "quadrupole_splitting_mm_per_s": 4.39, "Vzz_1e21_V_per_m2": 25.7, "asymmetry": 0.83, "Vzz_axis": "along a"}, "Ir2": {"isomer_shift_mm_per_s": 0.36, "quadrupole_splitting_mm_per_s": 2.51, "Vzz_1e21_V_per_m2": 14.4, "asymmetry": 0.89, "Vzz_axis": "at 45° to its shortest bond (to B)"}, "Ir3": {"isomer_shift_mm_per_s": -0.87, "quadrupole_splitting_mm_per_s": 1.38, "Vzz_1e21_V_per_m2": 7.95, "asymmetry": 0.88, "Vzz_axis": "at 88° to its shortest bond (to B)"}}, "mean_isomer_shift_mm_per_s": -0.14}, "ground_state": {"method": "r²SCAN", "program": "dft", "energy_above_hull_meV_per_atom": 70, "magnetic_order": "none"}, "notes_on_the_results": {"notes": ["The parameters are for atoms at rest. Velocities are for the γ ray of 73 keV. The splitting has the sign of eQVzz, for the ground level's tabulated quadrupole moment Q of +751 mb (Stone, IAEA, INDC(NDS)-0833, 2021). A site's number counts its element's sites in the structure's order.", "By Löwdin's projections in the DFT code, Ir1's d orbitals hold 7.86 electrons, and dxy + dx²−y² − (dxz + dyz)/2 − dz² is −0.24, with z along the axis of Vzz; Ir2's d orbitals hold 7.86 electrons, and dxy + dx²−y² − (dxz + dyz)/2 − dz² is −0.32, with z along the axis of Vzz; Ir3's d orbitals hold 7.92 electrons, and dxy + dx²−y² − (dxz + dyz)/2 − dz² is −0.33, with z along the axis of Vzz. These counts move charge from anions to cations, so they compare only between sites with like neighbours, and to about 0.03 electron. A positive imbalance makes Vzz more positive, but uneven p orbitals, which aren't counted, often outweigh it.", "The isomer shift is against Ir metal, from the density at the nucleus by a straight line that is fitted to the measured shifts of 7 sites. So few sites make the known error itself unsure, and five of them are complex ions, which we calculated in salts of our own choice."]}, "run_times": {"this_property": ["r²SCAN single point with electric field gradients (11 atoms, 1,323 k-points): 4.0 min on 4 vCPUs (Intel Xeon).", "r²SCAN single point with electric field gradients on a coarser k-mesh as a check (11 atoms, 648 k-points): 65 s on 4 vCPUs (Intel Xeon).", "r²SCAN single point (11 atoms, 648 k-points): 24 s on 16 vCPUs (AMD EPYC).", "Together these used 27 vCPU-minutes."]}}